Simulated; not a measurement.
{"formula": "Na3Y(CO3)3", "space_group": "Ama2", "property": "Raman spectrum", "method": {"name": "harmonic modes at Γ, from force constants, Born charges and Raman tensors by perturbation theory in r²SCAN, with Placzek's formula for a powder's areas at 532 nm and 300 K, off resonance", "program": "The DFT code, with our own scripts for the modes, their symmetries and their areas", "known_error": "In our tests on 40 insulators, half of 110 measured Raman lines were met within 1.4%, and nine in ten within 7%; the line of largest area was the one that is measured strongest in 8 of 10 crystals (whose spectra we took from memory), and no efficiency was set against a measured one."}, "notes": ["Strongest means of largest area. Widths aren't calculated, and a narrow line may stand taller.", "Only a few kinds of bond are examined in naming a mode's motion, so it may also stretch others.", "Stability away from Γ wasn't calculated.", "The remaining notes are on the crystal's structure and ground state.", "The gap in r²SCAN is typically 20 to 30% too narrow, by our tests."], "values": {"lines_allowed_by_symmetry": 93, "strongest_line_cm-1": 1107, "strongest_line_percent_of_area": 16, "strongest_line_efficiency_1e-9_per_cm_per_sr": 17, "total_efficiency_1e-9_per_cm_per_sr": 110, "lines": [{"frequency_cm-1": 80, "symmetry": "A2", "area_percent_of_strongest": 2, "kinetic_energy_and_motion": "O 61%, Na 18%; shifts CO₃ groups"}, {"frequency_cm-1": 86, "symmetry": "A2", "area_percent_of_strongest": 10, "kinetic_energy_and_motion": "O 66%, Na 20%"}, {"frequency_cm-1": 88, "symmetry": "B2", "area_percent_of_strongest": 4, "kinetic_energy_and_motion": "Y 39%, O 34%, Na 22%"}, {"frequency_cm-1": 92, "symmetry": "B1", "area_percent_of_strongest": 11, "kinetic_energy_and_motion": "O 88%; turns CO₃ groups"}, {"frequency_cm-1": 94, "symmetry": "A1", "area_percent_of_strongest": 4, "kinetic_energy_and_motion": "Y 44%, O 37%"}, {"frequency_cm-1": 122, "symmetry": "B1", "area_percent_of_strongest": 5, "kinetic_energy_and_motion": "Na 81%"}, {"frequency_cm-1": 126, "symmetry": "A2", "area_percent_of_strongest": "<1", "kinetic_energy_and_motion": "Na 47%, O 33%, Y 16%"}, {"frequency_cm-1": 131, "symmetry": "B1", "area_percent_of_strongest": 1, "kinetic_energy_and_motion": "O 76%"}, {"frequency_cm-1": 134, "symmetry": "B2", "area_percent_of_strongest": 7, "kinetic_energy_and_motion": "O 78%, Na 19%; turns CO₃ groups"}, {"frequency_cm-1": 142, "symmetry": "A1", "area_percent_of_strongest": 33, "kinetic_energy_and_motion": "Na 71%, O 18%"}, {"frequency_cm-1": 143, "symmetry": "A2", "area_percent_of_strongest": 5, "kinetic_energy_and_motion": "O 66%, Na 22%"}, {"frequency_cm-1": 146, "symmetry": "B2", "area_percent_of_strongest": 6, "kinetic_energy_and_motion": "Na 83%"}, {"frequency_cm-1": 151, "symmetry": "B1", "area_percent_of_strongest": "<1", "kinetic_energy_and_motion": "Na 64%, O 32%"}, {"frequency_cm-1": 153, "symmetry": "A2", "area_percent_of_strongest": "<1", "kinetic_energy_and_motion": "O 55%, Na 36%"}, {"frequency_cm-1": 159, "symmetry": "A1", "area_percent_of_strongest": "<1", "kinetic_energy_and_motion": "O 48%, Na 39%"}, {"frequency_cm-1": 160, "symmetry": "A2", "area_percent_of_strongest": "<1", "kinetic_energy_and_motion": "Na 60%, O 35%"}, {"frequency_cm-1": 165, "symmetry": "B1", "area_percent_of_strongest": 2, "kinetic_energy_and_motion": "O 65%, Na 22%"}, {"frequency_cm-1": 167, "symmetry": "B2", "area_percent_of_strongest": 1, "kinetic_energy_and_motion": "Na 70%, O 25%"}, {"frequency_cm-1": 170, "symmetry": "A1", "area_percent_of_strongest": 3, "kinetic_energy_and_motion": "Na 55%, O 28%"}, {"frequency_cm-1": 175, "symmetry": "B2", "area_percent_of_strongest": 5, "kinetic_energy_and_motion": "O 37%, Y 29%, Na 26%"}, {"frequency_cm-1": 175, "symmetry": "B1", "area_percent_of_strongest": 3, "kinetic_energy_and_motion": "Na 34%, Y 33%, O 27%"}, {"frequency_cm-1": 179, "symmetry": "A1", "area_percent_of_strongest": 6, "kinetic_energy_and_motion": "O 47%, Na 42%"}, {"frequency_cm-1": 181, "symmetry": "A2", "area_percent_of_strongest": 12, "kinetic_energy_and_motion": "O 83%; turns CO₃ groups"}, {"frequency_cm-1": 181, "symmetry": "B1", "area_percent_of_strongest": 15, "kinetic_energy_and_motion": "Na 48%, O 43%"}, {"frequency_cm-1": 185, "symmetry": "A1", "area_percent_of_strongest": 3, "kinetic_energy_and_motion": "O 59%, Na 21%"}, {"frequency_cm-1": 192, "symmetry": "B2", "area_percent_of_strongest": 4, "kinetic_energy_and_motion": "Na 72%, O 18%"}, {"frequency_cm-1": 194, "symmetry": "B1", "area_percent_of_strongest": 16, "kinetic_energy_and_motion": "O 79%, Na 18%; turns CO₃ groups"}, {"frequency_cm-1": 194, "symmetry": "B2", "area_percent_of_strongest": 9, "kinetic_energy_and_motion": "O 52%, Na 39%"}, {"frequency_cm-1": 201, "symmetry": "A1", "area_percent_of_strongest": 13, "kinetic_energy_and_motion": "O 38%, Y 30%, Na 27%"}, {"frequency_cm-1": 206, "symmetry": "A2", "area_percent_of_strongest": 2, "kinetic_energy_and_motion": "O 66%, Na 21%"}, {"frequency_cm-1": 207, "symmetry": "A1", "area_percent_of_strongest": 6, "kinetic_energy_and_motion": "O 46%, Na 31%, Y 16%"}, {"frequency_cm-1": 213, "symmetry": "B1", "area_percent_of_strongest": 1, "kinetic_energy_and_motion": "O 89%; turns CO₃ groups"}, {"frequency_cm-1": 214, "symmetry": "B2", "area_percent_of_strongest": "<1", "kinetic_energy_and_motion": "O 34%, Y 32%, Na 27%"}, {"frequency_cm-1": 218, "symmetry": "A2", "area_percent_of_strongest": 1, "kinetic_energy_and_motion": "O 86%; turns CO₃ groups"}, {"frequency_cm-1": 221, "symmetry": "A1", "area_percent_of_strongest": 3, "kinetic_energy_and_motion": "O 55%, Na 39%"}, {"frequency_cm-1": 226, "symmetry": "A2", "area_percent_of_strongest": 5, "kinetic_energy_and_motion": "O 89%; turns CO₃ groups"}, {"frequency_cm-1": 226, "symmetry": "B2", "area_percent_of_strongest": 3, "kinetic_energy_and_motion": "O 64%, Na 29%"}, {"frequency_cm-1": 229, "symmetry": "B1", "area_percent_of_strongest": 4, "kinetic_energy_and_motion": "Na 48%, O 43%"}, {"frequency_cm-1": 232, "symmetry": "A1", "area_percent_of_strongest": 11, "kinetic_energy_and_motion": "O 85%"}, {"frequency_cm-1": 235, "symmetry": "B2", "area_percent_of_strongest": 2, "kinetic_energy_and_motion": "O 59%, Na 36%"}, {"frequency_cm-1": 238, "symmetry": "A2", "area_percent_of_strongest": 5, "kinetic_energy_and_motion": "O 66%, Na 26%"}, {"frequency_cm-1": 243, "symmetry": "B1", "area_percent_of_strongest": 2, "kinetic_energy_and_motion": "O 86%; turns CO₃ groups"}, {"frequency_cm-1": 251, "symmetry": "B2", "area_percent_of_strongest": "<1", "kinetic_energy_and_motion": "O 49%, Na 28%, Y 16%"}, {"frequency_cm-1": 252, "symmetry": "A1", "area_percent_of_strongest": "<1", "kinetic_energy_and_motion": "O 53%, Na 24%, Y 15%; stretches Y–O"}, {"frequency_cm-1": 257, "symmetry": "B2", "area_percent_of_strongest": 3, "kinetic_energy_and_motion": "O 63%, Na 17%; shifts CO₃ groups"}, {"frequency_cm-1": 262, "symmetry": "A1", "area_percent_of_strongest": 6, "kinetic_energy_and_motion": "Na 51%, O 41%"}, {"frequency_cm-1": 268, "symmetry": "B1", "area_percent_of_strongest": 4, "kinetic_energy_and_motion": "O 52%, Na 26%"}, {"frequency_cm-1": 275, "symmetry": "A1", "area_percent_of_strongest": 30, "kinetic_energy_and_motion": "O 68%, Na 18%; stretches Y–O"}, {"frequency_cm-1": 278, "symmetry": "A2", "area_percent_of_strongest": "<1", "kinetic_energy_and_motion": "Y 48%, Na 25%, O 22%"}, {"frequency_cm-1": 283, "symmetry": "B2", "area_percent_of_strongest": 4, "kinetic_energy_and_motion": "O 48%, Na 40%"}, {"frequency_cm-1": 293, "symmetry": "B1", "area_percent_of_strongest": 54, "kinetic_energy_and_motion": "O 83%"}, {"frequency_cm-1": 298, "symmetry": "A1", "area_percent_of_strongest": 8, "kinetic_energy_and_motion": "O 62%, Na 24%; stretches Y–O"}, {"frequency_cm-1": 303, "symmetry": "B2", "area_percent_of_strongest": 2, "kinetic_energy_and_motion": "O 60%, Na 18%, Y 16%"}, {"frequency_cm-1": 315, "symmetry": "B2", "area_percent_of_strongest": 3, "kinetic_energy_and_motion": "O 51%, Na 38%"}, {"frequency_cm-1": 318, "symmetry": "A2", "area_percent_of_strongest": 4, "kinetic_energy_and_motion": "O 93%; turns CO₃ groups"}, {"frequency_cm-1": 324, "symmetry": "B2", "area_percent_of_strongest": 3, "kinetic_energy_and_motion": "O 74%; stretches Y–O"}, {"frequency_cm-1": 355, "symmetry": "A1", "area_percent_of_strongest": 12, "kinetic_energy_and_motion": "O 74%, Na 21%"}, {"frequency_cm-1": 679, "symmetry": "B1", "area_percent_of_strongest": "<1", "kinetic_energy_and_motion": "O 92%; bends CO₃ groups"}, {"frequency_cm-1": 680, "symmetry": "B2", "area_percent_of_strongest": "<1", "kinetic_energy_and_motion": "O 93%; bends CO₃ groups"}, {"frequency_cm-1": 683, "symmetry": "A1", "area_percent_of_strongest": 1, "kinetic_energy_and_motion": "O 93%; bends CO₃ groups"}, {"frequency_cm-1": 690, "symmetry": "B2", "area_percent_of_strongest": "<1", "kinetic_energy_and_motion": "O 93%; bends CO₃ groups"}, {"frequency_cm-1": 690, "symmetry": "A2", "area_percent_of_strongest": 2, "kinetic_energy_and_motion": "O 92%; bends CO₃ groups"}, {"frequency_cm-1": 697, "symmetry": "A1", "area_percent_of_strongest": 2, "kinetic_energy_and_motion": "O 92%; bends CO₃ groups"}, {"frequency_cm-1": 730, "symmetry": "B1", "area_percent_of_strongest": 5, "kinetic_energy_and_motion": "O 91%; bends CO₃ groups"}, {"frequency_cm-1": 732, "symmetry": "A2", "area_percent_of_strongest": 3, "kinetic_energy_and_motion": "O 91%; bends CO₃ groups"}, {"frequency_cm-1": 736, "symmetry": "A1", "area_percent_of_strongest": 7, "kinetic_energy_and_motion": "O 91%; bends CO₃ groups"}, {"frequency_cm-1": 738, "symmetry": "B2", "area_percent_of_strongest": 1, "kinetic_energy_and_motion": "O 92%; bends CO₃ groups"}, {"frequency_cm-1": 744, "symmetry": "B2", "area_percent_of_strongest": 5, "kinetic_energy_and_motion": "O 92%; bends CO₃ groups"}, {"frequency_cm-1": 751, "symmetry": "A1", "area_percent_of_strongest": 10, "kinetic_energy_and_motion": "O 92%; bends CO₃ groups"}, {"frequency_cm-1": 837, "symmetry": "B1", "area_percent_of_strongest": "<1", "kinetic_energy_and_motion": "C 79%, O 21%; bends CO₃ groups"}, {"frequency_cm-1": 842, "symmetry": "A2", "area_percent_of_strongest": "<1", "kinetic_energy_and_motion": "C 78%, O 22%; bends CO₃ groups"}, {"frequency_cm-1": 845, "symmetry": "A2", "area_percent_of_strongest": "<1", "kinetic_energy_and_motion": "C 78%, O 22%; bends CO₃ groups"}, {"frequency_cm-1": 846, "symmetry": "A1", "area_percent_of_strongest": 1, "kinetic_energy_and_motion": "C 78%, O 22%; bends CO₃ groups"}, {"frequency_cm-1": 855, "symmetry": "B1", "area_percent_of_strongest": "<1", "kinetic_energy_and_motion": "C 78%, O 22%; bends CO₃ groups"}, {"frequency_cm-1": 856, "symmetry": "B2", "area_percent_of_strongest": "<1", "kinetic_energy_and_motion": "C 77%, O 22%; bends CO₃ groups"}, {"frequency_cm-1": 1082, "symmetry": "B2", "area_percent_of_strongest": 10, "kinetic_energy_and_motion": "O 99%; stretches C–O symmetrically"}, {"frequency_cm-1": 1082, "symmetry": "A1", "area_percent_of_strongest": 41, "kinetic_energy_and_motion": "O 99%; stretches C–O symmetrically"}, {"frequency_cm-1": 1097, "symmetry": "B1", "area_percent_of_strongest": 2, "kinetic_energy_and_motion": "O 99%; stretches C–O symmetrically"}, {"frequency_cm-1": 1100, "symmetry": "A2", "area_percent_of_strongest": "<1", "kinetic_energy_and_motion": "O 99%; stretches C–O symmetrically"}, {"frequency_cm-1": 1107, "symmetry": "B2", "area_percent_of_strongest": 14, "kinetic_energy_and_motion": "O 100%; stretches C–O symmetrically"}, {"frequency_cm-1": 1107, "symmetry": "A1", "area_percent_of_strongest": 100, "kinetic_energy_and_motion": "O 100%; stretches C–O symmetrically"}, {"frequency_cm-1": 1409, "symmetry": "B2", "area_percent_of_strongest": 6, "kinetic_energy_and_motion": "C 72%, O 28%; stretches C–O antisymmetrically"}, {"frequency_cm-1": 1413, "symmetry": "A1", "area_percent_of_strongest": 4, "kinetic_energy_and_motion": "C 72%, O 28%; stretches C–O antisymmetrically"}, {"frequency_cm-1": 1429, "symmetry": "A2", "area_percent_of_strongest": 2, "kinetic_energy_and_motion": "C 73%, O 27%; stretches C–O antisymmetrically"}, {"frequency_cm-1": 1436, "symmetry": "B1", "area_percent_of_strongest": 2, "kinetic_energy_and_motion": "C 73%, O 27%; stretches C–O antisymmetrically"}, {"frequency_cm-1": 1457, "symmetry": "A1", "area_percent_of_strongest": 3, "kinetic_energy_and_motion": "C 71%, O 28%; stretches C–O antisymmetrically"}, {"frequency_cm-1": 1477, "symmetry": "A2", "area_percent_of_strongest": "<1", "kinetic_energy_and_motion": "C 72%, O 28%; stretches C–O antisymmetrically"}, {"frequency_cm-1": 1479, "symmetry": "B2", "area_percent_of_strongest": 3, "kinetic_energy_and_motion": "C 72%, O 28%; stretches C–O antisymmetrically"}, {"frequency_cm-1": 1485, "symmetry": "A1", "area_percent_of_strongest": 8, "kinetic_energy_and_motion": "C 73%, O 27%; stretches C–O antisymmetrically"}, {"frequency_cm-1": 1505, "symmetry": "A1", "area_percent_of_strongest": 2, "kinetic_energy_and_motion": "C 73%, O 27%; stretches C–O antisymmetrically"}, {"frequency_cm-1": 1513, "symmetry": "B1", "area_percent_of_strongest": 2, "kinetic_energy_and_motion": "C 73%, O 27%; stretches C–O antisymmetrically"}, {"frequency_cm-1": 1517, "symmetry": "B2", "area_percent_of_strongest": 7, "kinetic_energy_and_motion": "C 72%, O 28%; stretches C–O antisymmetrically"}, {"frequency_cm-1": 1586, "symmetry": "B2", "area_percent_of_strongest": 2, "kinetic_energy_and_motion": "C 72%, O 28%; stretches C–O antisymmetrically"}], "optical_modes_by_where_symmetry_allows_them": {"Raman": "20A2", "Raman and infrared": "26A1 + 20B1 + 27B2"}, "mean_electronic_permittivity": 2.5}, "structure": {"cell": {"a": 9.85, "b": 10.883, "c": 7.03}, "sites": [["Na", "4a", 0, 0, 0], ["Na", "4b", 0.25, 0.0189, 0.3154], ["Na", "4b", 0.25, 0.2967, 0.4292], ["Y", "4b", 0.25, 0.2281, 0.9279], ["C", "4b", 0.25, 0.0129, 0.7019], ["C", "8c", 0.0016, 0.293, 0.7553], ["O", "4b", 0.25, 0.0116, 0.888], ["O", "4b", 0.25, 0.1183, 0.6208], ["O", "4b", 0.25, 0.4126, 0.1079], ["O", "8c", 0.0135, 0.191, 0.8434], ["O", "8c", 0.1099, 0.3586, 0.732], ["O", "8c", 0.1139, 0.1686, 0.1957]], "relaxed_in": "r²SCAN", "starting_structure": "a measured one from the Crystallography Open Database"}, "ground_state": {"method": "r²SCAN", "program": "dft", "energy_above_hull_meV_per_atom": 0, "magnetic_order": "none"}, "notes_on_the_results": {"notes": ["In the vibration at 1107 cm⁻¹, with the largest move of an atom taken as 0.1 Å, the first-order changes of length include +0.01 to +0.11 Å for C–O (1.28 to 1.31 Å long, and changing most at 1.29), −0.09 to 0.00 Å for Na–O (2.27 to 2.67 Å long, and changing most at 2.36) and −0.07 to 0.00 Å for Y–O (2.37 to 2.47 Å long, and changing most at 2.40).", "For the three strongest lines, the sites with at least 15% of the kinetic energy are: O5 (35%), O6 (33%) and O4 (31%) in the A1 line at 1107 cm⁻¹; O6 (70%) in the B1 line at 293 cm⁻¹; O1 (35%), O3 (32%) and O2 (30%) in the A1 line at 1082 cm⁻¹. An element's sites are numbered in the structure's order.", "Polar modes are given at their transverse frequencies, with only the Raman area that is scattered within about 15 cm⁻¹ of those. Their longitudinal and oblique waves scatter at other frequencies, up to 1614 cm⁻¹, and are left out of the lines, the total and the shares."]}, "run_times": {"this_property": ["r²SCAN DFPT Γ-point phonons, permittivity and Born charges with their ground state (32 atoms, 32 k-points, further k-points of its own for the field's response): 66 s on 16 vCPUs (AMD EPYC).", "r²SCAN DFPT Raman tensors and χ⁽²⁾ with their ground state (32 atoms, 18 k-points, further k-points of its own for the field's response): 39 s on 16 vCPUs (AMD EPYC).", "Together these used 28 vCPU-minutes."]}}